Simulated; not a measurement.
{"formula": "ZnBeTe2", "space_group": "Pmn2_1", "property": "point defect", "of": {"defect": "Li on Zn's site"}, "method": {"name": "HSE06 supercell at one k-point, with the atoms held where r²SCAN+rVV10 left them after a search in PBEsol, and corrected for its size", "program": "VASP 6.6.1, with our DFT code for the band gap and the permittivities, and pydefect 0.10.1 for the correction"}, "notes": ["Charges from +1 to −1 were calculated, in a supercell of 48 atoms whose images lie 9.9 Å apart. There, at one mean-value k-point, away from Γ, VASP relaxed eight defect structures with PBEsol, and then, with r²SCAN+rVV10, the best at each charge that the defect held. A relaxation stops, often at its first step in the second functional, once it is predicted to gain under 4 meV more in the first or 8 meV in the second, and that gain is counted. One that runs out of steps may have up to 50 meV left. The size correction (after Kumagai and Oba) uses a static permittivity of 9.0 to 9.3 by axis.", "Only the nearest neighbours are listed, so longer bonds may be left out.", "The remaining notes are on the crystal's structure and ground state.", "The gap in r²SCAN+rVV10 is typically 20 to 30% too narrow, by our tests.", "With spin–orbit coupling a gap in r²SCAN+rVV10 is usually too narrow, so it needn't be nearer the real one than the gap without."], "caution": "Some of these results are doubtful; see the notes after them.", "structure": {"cell": {"a": 4.121, "b": 7.19, "c": 6.796}, "sites": [["Zn", "2a", 0, 0.0901, 0], ["Be", "2a", 0, 0.4222, 0.4972], ["Te", "2a", 0, 0.1013, 0.3837], ["Te", "2a", 0, 0.4316, 0.8623]], "relaxed_in": "r²SCAN+rVV10", "starting_structure": "a calculated one from the Alexandria database"}, "values": {"host_band_gap_eV": 2.57, "stable_charges": [0, -1], "transition_levels": [{"charges": "0/-1", "above_valence_band_eV": 0.06, "below_conduction_band_eV": 2.51, "kind": "shallow acceptor"}]}, "ground_state": {"method": "r²SCAN+rVV10", "program": "our DFT code", "energy_above_hull_meV_per_atom": 24, "magnetic_order": "none"}, "notes_on_the_results": {"notes": ["VASP then ran HSE06 on two of the defect's structures and on the perfect cell, with the atoms held. Those are the states that were stable in r²SCAN or might become so, and the hybrid hasn't tested any other charge. The valence-band top is the perfect cell's highest level, moved by r²SCAN's step from its k-point to the true top, and the gap of 2.6 eV is HSE06's by our DFT code. These values leave out spin–orbit coupling, which narrows the ground state's gap by 0.25 eV.", "As the Fermi level rises through the gap, the defect's charge goes from 0 to −1. (0/−1) is shallow: no deeper state of its hole was found, and a hydrogen-like model with a calculated band mass of 0.4 free-electron masses binds it by roughly 0.064 eV. No positive state was found to be stable in the gap.", "Counting from the valence-band top, the study from r²SCAN+rVV10's energies, in the same gap, has (0/−1) shallow, about 0.064 eV from the valence-band top by a hydrogen-like model.", "At a charge of −1, it has 4 Te at 2.62 Å, where Zn had 4 Te at 2.60 to 2.63 Å.", "In HSE06 some of the charge is in a band at a charge of 0, so that state is left out.", "These further numbers aren't settled. A state at a charge of 0 isn't counted, since some of the charge is in a band. If it is counted, then by HSE06's own states, at 0 and −1, (0/−1) lies 0.04 eV inside the valence band. The energy of so spread a hole depends on the cell. At its one k-point, the perfect crystal's highest filled level lies 0.41 eV below the valence-band top, and the hole gains up to 0.11 eV by exchange with itself.", "A shallow level's depth isn't the hybrid's own, since the model takes its mass and permittivity from the study in r²SCAN. HSE06 often makes so wide a gap too narrow, by a few tenths of an eV or, in the widest, by over 2 eV, so levels may lie further from one edge or both than is given, and one just inside the true gap may be missed."], "on_the_method": {"known_error": "Only two deep acceptors' levels were checked, which were 0.06 and 0.13 eV deeper than measured."}}, "run_times": {"this_property": ["Our DFT code, r²SCAN single point, 2 runs (8 atoms): 4 s (54 k-points) and 10 s (180 k-points) on 4 vCPUs (AMD EPYC).", "Our DFT code, r²SCAN single point with band energies, 4 runs (8 atoms, 54 k-points): from 6 s (bands at 7 k-points) to 14 s (bands at 78 k-points) on 4 vCPUs (AMD EPYC), summing to 34 s.", "Our DFT code, HSE06 single point with band energies (8 atoms, 54 k-points, bands at 3 k-points): 48 s on 16 vCPUs (AMD EPYC).", "Our DFT code, r²SCAN single point with band energies (8 atoms, 108 k-points, bands at 4 k-points): 16 s on 4 vCPUs (AMD EPYC).", "Our DFT code, r²SCAN DFPT Γ-point phonons, permittivity and Born charges with their ground state (8 atoms, 72 k-points, further k-points of its own for the field's response): 38 s on 16 vCPUs (AMD EPYC).", "pydefect, finite-size charge corrections, 8 runs: 2 to 3 s each on 4 vCPUs (AMD EPYC), summing to 19 s.", "Its runs, timed or not, include those on the perfect crystal, and the semilocal search for the defect's structures."]}}